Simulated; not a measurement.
{"formula": "Hf4ZnSnC2", "space_group": "P-6m2", "property": "Mössbauer parameters", "of": {"nucleus": "119Sn"}, "method": {"name": "r²SCAN", "program": "dft", "known_error": "In our tests its isomer shifts missed 27 measured ones by 0.12 mm/s on average, and its splittings were typically a quarter off, and too large for tin(II)."}, "notes": ["The parameters are for atoms at rest. Velocities are for the γ ray of 23.87 keV. The splitting has the sign of eQVzz, for the excited level's tabulated quadrupole moment Q of −132 mb (Stone, IAEA, INDC(NDS)-0833, 2021).", "The isomer shift is against CaSnO₃ or SnO₂, from the density at the nucleus by a straight line that is fitted to the measured shifts of 27 sites. How well it ranks similar crystals hasn't been tested.", "Spin–orbit coupling is left out, which can move the gradients at and beside Hf and Sn. In our tests it moved some heavy elements' by next to nothing, and Bi's in Bi₂Se₃ by over half."], "structure": {"cell": {"a": 3.298, "c": 14.288}, "sites": [["Hf", "2g", 0, 0, 0.3316], ["Hf", "2h", "1/3", "2/3", 0.1584], ["Zn", "1a", 0, 0, 0], ["Sn", "1d", "1/3", "2/3", 0.5], ["C", "2i", "2/3", "1/3", 0.2455]], "relaxed_in": "r²SCAN", "starting_structure": "a calculated one from the Open Quantum Materials Database"}, "values": {"sites": {"Sn": {"isomer_shift_mm_per_s": 2.01, "quadrupole_splitting_mm_per_s": 2.46, "Vzz_1e21_V_per_m2": -29.7, "asymmetry": 0, "Vzz_axis": "along c"}}}, "ground_state": {"method": "r²SCAN", "program": "dft", "energy_above_hull_meV_per_atom": 52, "magnetic_order": "none"}, "notes_on_the_results": {"notes": ["By Löwdin's projections, Sn's valence shell holds 1.39 s and 2.83 p electrons, of which the p orbital along the axis of Vzz holds 1.20 electrons, and the two across it 0.81 each on average. These counts move charge from anions to cations, so they compare only between sites with like neighbours, and to about 0.03 electron. In our tests such counts followed large changes of a gradient, but not always those of about 10%. In a few test crystals an s electron was worth about +3.6 mm/s of shift, and a p electron −0.4."]}, "run_times": {"this_property": ["r²SCAN single point with electric field gradients (8 atoms, 3,750 k-points): 29 s on 16 vCPUs (AMD EPYC).", "r²SCAN single point with electric field gradients (8 atoms, 1,805 k-points): 46 s on 4 vCPUs (AMD EPYC).", "r²SCAN single point (8 atoms, 900 k-points): 46 s on 4 vCPUs (AMD EPYC).", "Together these used 14 vCPU-minutes."]}}